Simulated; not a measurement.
{"formula": "KAgBe2F6", "space_group": "C2/c", "property": "spin–orbit splittings at the band edges", "method": {"name": "r²SCAN with spin–orbit coupling", "program": "dft", "known_error": "In our tests on 11 semiconductors with no atom heavier than tellurium, r²SCAN's split-off energies were typically 5% under the measured ones (in Carrier and Wei, arXiv:cond-mat/0403409), while its gaps are usually too narrow, and its spin splittings have had only one test against measurement (Sakano et al., arXiv:1205.3005)."}, "notes": ["The bands, and so the gap, were made self-consistent with spin–orbit coupling, with no atom moved.", "The crystal has an inversion, which with time reversal keeps every level twofold, so no band's spins are split.", "Coordinates of k are in the reciprocal axes of the conventional cell.", "The remaining notes are on the crystal's structure and ground state.", "r²SCAN puts Cu's and Ag's filled d levels too high, so such a compound's gap is typically 1 to 2 eV too narrow, and can close."], "structure": {"cell": {"a": 10.161, "b": 10.258, "c": 4.935, "beta": 91.88}, "sites": [["K", "4e", 0, 0.1842, 0.25], ["Ag", "4e", 0, 0.5954, 0.25], ["Be", "8f", 0.2145, 0.086, 0.7581], ["F", "8f", 0.1368, 0.4042, 0.2334], ["F", "8f", 0.141, 0.2136, 0.745], ["F", "8f", 0.1649, 0.0033, 0.0093]], "relaxed_in": "r²SCAN", "starting_structure": "a calculated one from the Alexandria database"}, "values": {"r²SCAN_gap_without_the_coupling_eV": 3.55, "r²SCAN_gap_with_the_coupling_eV": 3.48, "valence_top_at": "zone-boundary point k = (0, 1, 0)", "conduction_bottom_at": "Γ", "valence_spin_splitting_meV": 0, "valence_spin_splitting_coefficient_α_eV_Å": 0, "conduction_spin_splitting_meV": 0, "conduction_spin_splitting_coefficient_α_eV_Å": 0}, "ground_state": {"method": "r²SCAN", "program": "dft", "energy_above_hull_meV_per_atom": 7, "magnetic_order": "none"}, "notes_on_the_results": {"notes": ["Without the coupling, neither edge is a threefold level that lies clear of the other bands, so no split-off energy is given."]}, "run_times": {"this_property": ["r²SCAN+SOC single point with band energies (20 atoms, 40 k-points, with a search for the band edges over many further k-points): 12 s on 16 vCPUs (AMD EPYC)."]}}